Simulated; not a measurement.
{"formula": "SiO2", "space_group": "P6_522", "property": "refractive index and optical absorption", "method": {"name": "r²SCAN by independent particles, moved to HSE06's gap, without excitons, local fields, phonons or spin–orbit coupling", "program": "dft", "known_error": "In our tests on 54 crystals with direct gaps over 1.2 eV, it missed the refractive index measured below the gap by 3% on average, while Abbe numbers were about a quarter too high, and absorption near the edge was often only half the measured."}, "notes": ["The onsets share the error of HSE06's gap. In our tests on 19 crystals other than halides to which it gave over 6 eV, HSE06 missed the measured gap, mostly an edge of absorption, by 0.65 eV on average, and was usually too narrow.", "Coordinates of k are in the reciprocal axes of the conventional cell.", "The remaining notes are on the crystal's structure and ground state.", "The gap in r²SCAN is typically 20 to 30% too narrow, by our tests."], "caution": "The crystal's structure or ground state is in some doubt; see the notes after the results.", "values": {"refractive_index_at_long_wavelengths": 1.38, "electronic_permittivity": 1.92, "refractive_index_at_589_nm": 1.39, "birefringence_at_long_wavelengths": 0.0, "birefringence_at_589_nm": 0.0, "abbe_number": 87, "onset_of_direct_absorption_at_1_per_μm_eV": 9.05, "onset_above_band_gap_eV": 1.66, "onset_of_direct_absorption_at_10_per_μm_eV": 9.51, "direct_absorption_at_589_nm_per_μm": 0, "efficiency_of_an_ideal_solar_cell_0.5_μm_thick_by_direct_absorption_percent": 0.0}, "measured": ["Measured on SiO2 (amorphous): electronic permittivity 2.25.", "Measured on SiO2 (α-quartz, P3121): electronic permittivity 2.4.", "Measured on SiO2 (amorphous): electronic permittivity 2.098 (extrapolated from visible refractive index, refractive index dispersion).", "Measured on SiO2 (quartz, P3121): refractive index 1.553 (at 589.3 nm, 293 K).", "Measured on SiO2 (quartz, P3121): refractive index 1.544 (optical frequencies).", "Measured on SiO2 (amorphous): refractive index 1.46 (infrared).", "Measured on SiO2 (phase not stated): size of the birefringence 0.009.", "Measured on SiO2 (quartz, P3121): size of the birefringence 0.009 (approximate value).", "Measured on SiO2 (α-quartz, P3121): size of the birefringence 0.0092 (single crystal, at 550 nm)."], "structure": {"cell": {"a": 7.298, "c": 7.016}, "sites": [["Si", "6b", 0.2332, 0.4664, 0.75], ["O", "6a", 0.3171, 0, 0], ["O", "6b", 0.6126, 0.2252, 0.75]], "relaxed_in": "r²SCAN", "starting_structure": "a calculated one from the Alexandria database"}, "ground_state": {"method": "r²SCAN", "program": "dft", "energy_above_hull_meV_per_atom": 20, "magnetic_order": "none"}, "notes_on_the_results": {"notes": ["Every transition is moved up by 1.02 eV, which makes the least direct gap 7.54 eV, as in HSE06. The band gap in HSE06 is 7.39 eV, and without phonons nothing is absorbed between the two.", "The transition across r²SCAN's least direct gap, at a point near k = (0, 0, 0.03), is forbidden or nearly so: its Kane energy 2|p|²/m is under 0.01 eV. The first transition at that point whose mean Kane energy is 1 eV or more lies 1.72 eV higher.", "Direct absorption that is under 1 per μm, but can still matter in a thick piece, begins at the least direct gap of 7.54 eV.", "The polarisations' onsets lie close together: their spread, from where one reaches 1 per μm to where all do, is 0.05 eV.", "Up to 15 eV, the mean ε₂, smoothed by 0.1 eV, has peaks of 2.7 at 12.0 eV and 1.6 at 13.8 eV.", "The remaining notes are on the crystal's structure and ground state.", "The crystal lies 20 meV per atom above another structure of this formula, a measured one (COD 9005017) in space group P3_221."]}, "run_times": {"this_property": ["HSE06 single point with band energies (18 atoms, 3×3×3 k-mesh, bands at 6 k-points): 42 s on 16 vCPUs (Intel Xeon).", "r²SCAN single point with independent-particle optics (18 atoms, 4×4×4 k-mesh, 122 bands, k·p interpolation between the k-points): 1.9 min on 4 vCPUs (Intel Xeon).", "r²SCAN single point with independent-particle optics (18 atoms, 4×4×4 k-mesh, 1 k-point for the optics, 47 empty bands): 34 s on 4 vCPUs (Intel Xeon).", "Together these used 21 vCPU-minutes."]}}